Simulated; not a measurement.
{"formula": "Mn3Ir", "space_group": "Pm-3m", "property": "phonon-limited electrical resistivity", "method": {"name": "An attempt at harmonic phonons and their coupling to each spin's electrons by linear response in PBEsol, without spin–orbit coupling, and then at the Boltzmann equation with the spins held as they came out, whose result our own script scales to the converged plasma energies", "program": "dft", "known_error": "It leaves out magnons and disorder of the spins, and in our tests it gave 0.24 to 0.79 times the measured resistivities of seven magnets that are ordered at 300 K, and Fe's current a polarisation of 21%, against 77% measured in a film (arXiv:2412.20531). Those runs had passed the checks that this one failed."}, "notes": ["Its metals are perfectly ordered here, and a real alloy of them may not be. The resistivity is the ordered model's. Scattering by disorder is left out, and can far outweigh the phonons', so the disordered alloy's may be many times higher.", "Magnons and disorder of the spins are left out. They add to the resistivity and mix the two spins' currents, the more so the nearer the ordering temperature is, which isn't calculated here. Spin–orbit coupling, which mixes the spins, is left out too, and may matter with Ir.", "These numbers are for spins that are held in order, which can itself make directions differ. If the real crystal orders only below 300 K, or not at all, then at 300 K its current isn't polarised, and any disordered moments may scatter more than the phonons do.", "It's in PBEsol since the DFT code's linear response in r²SCAN doesn't take magnets.", "The remaining notes are on the crystal's structure and ground state.", "r²SCAN can give a metal moments that are too large, or that the real one lacks, and can choose the wrong order.", "r²SCAN's large moments on Mn made several metals' volumes over 5% too large in our tests."], "caution": "Some of these results are doubtful; see the notes after them.", "values": {"resistivity_300K_microohm_cm": null}, "structure": {"cell": {"a": 3.817}, "sites": [["Mn", "3c", 0, 0.5, 0.5], ["Ir", "1a", 0, 0, 0]], "relaxed_in": "r²SCAN", "starting_structure": "a calculated one from the Alexandria database"}, "ground_state": {"method": "r²SCAN", "program": "dft", "energy_above_hull_meV_per_atom": 0, "magnetic_order": "ferrimagnetic"}, "notes_on_the_results": {"notes": ["No value is given. PBEsol loses or turns 48% of its moments, so the response would be of another state than the ground state's.", "The run's numbers follow all the same. They may be far off.", "The DFT code relaxed the crystal again in PBEsol, starting from the ground state's magnetic order, where its volume is 14.7% smaller. The moments within its atoms' spheres are 49% smaller than the ground state's, and its net moment is 1.12 μB per formula unit, against the ground state's 3.70. Linear response gave its harmonic phonons and their coupling to each spin's electrons, on a mesh that stands for a supercell 13 Å wide.", "With the spins held as they came out, the Boltzmann equation gives a perfect crystal 18.5 μΩ cm from phonons at 300 K, as the inverse of its mean conductivity. It is 20.5 in the plane of a and b, and 15.4 along c. The mean free path, weighted by the current, is 4.72 nm.", "Carriers, in PBEsol: those of the majority spin have a plasma energy of 3.45 eV and 0.41 states per eV per atom, with λ = 0.40 and λ_tr = 0.46. Those of the minority have a plasma energy of 4.40 eV and 0.48 states per eV per atom, with λ = 0.57 and λ_tr = 0.61. λ_tr counts each collision by how much it turns the current.", "By Ziman's formula, each spin's conductivity goes as its plasma energy squared over λ_tr. If only phonons scatter, and no collision flips a spin, the current's spin polarisation is then −10%.", "By Drude's formula, the resistivity is scaled from the plasma energies on the Fermi surface's mesh to the converged ones. On half as many points along each axis of that mesh, it differs by up to 2%. For a spin that carries much of the current, the density of states on the mesh for the Fermi surface is 5% below the converged one, so λ is probably about as much too low. The phonons' own mesh wasn't refined. The phonons were calculated directly at only some of the wavevectors that would double the primitive cell, so an instability there could be missed. They are only interpolated at q = (0.5, 0, 0), q = (0.5, 0, 0.5), q = (0.5, 0.5, 0) and q = (0.5, 0.5, 0.5) in the reciprocal axes of the cell that is given.", "The remaining notes are on the crystal's structure and ground state.", "A non-collinear magnetic order, of which none was calculated, is likely to be lower.", "In its magnetic order, a distortion strains the crystal by up to 2.3%, which is averaged out in the structure that is given."]}, "run_times": {"this_property": ["PBEsol single point (4 atoms, 150 k-points, spin-polarised): 6 s on 4 vCPUs (AMD EPYC).", "PBEsol relaxation, 2 runs (4 atoms, spin-polarised): 37 s (700 k-points, 4 steps) and 72 s (640 k-points, 8 steps) on 4 vCPUs (Intel Xeon).", "PBEsol relaxation (4 atoms, 4,212 k-points, spin-polarised, 4 steps): 42 s on 16 vCPUs (Intel Xeon).", "PBEsol DFPT electron–phonon coupling with its ground state and Boltzmann resistivity (4 atoms, 972 k-points, 36-point q-mesh, 18,432-point fine k- and q-mesh, spin-polarised): 20 min on 60 vCPUs (Intel Xeon).", "Together these used 21 vCPU-hours."]}}